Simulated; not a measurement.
{"formula": "PtS", "space_group": "P4_2/m", "property": "point defect", "of": {"defect": "F on S's site"}, "method": {"name": "r²SCAN supercell at one k-point, searched from several starting structures in PBEsol, corrected for its size, and set against HSE06's band edges", "program": "VASP 6.6.1, with our DFT code for the band edges and the permittivity, and pydefect 0.10.1 for the correction", "known_error": "Twenty donors' levels were 0.15 eV from measured ones on average, but the seven deeper than 0.1 eV were 0.4 off and the worst 1.4; formation energies were 0.5 eV off for Schottky and Frenkel pairs, nearly all in halides, and a like calculation of neutral oxygen vacancies was 0.8 eV off."}, "notes": ["Charges from +1 to −1 were calculated, in a supercell of 64 atoms whose images lie 11.3 Å apart. There, at one mean-value k-point, away from Γ, VASP relaxed eight defect structures with PBEsol, and then, with r²SCAN, the best at each charge that the defect held. A relaxation stops, often at its first step in the second functional, once it is predicted to gain under 4 meV more in the first or 8 meV in the second, and that gain is counted. One that runs out of steps may have up to 50 meV left. The size correction (after Kumagai and Oba) uses a static permittivity of 15.3 to 15.9 by axis, from our DFT code's perturbation theory with r²SCAN. That functional gives this crystal a direct gap of only 0.54 eV, so the permittivity is a rough one, from a coarse k-mesh that avoids the points of high symmetry.", "F₂ is taken as no richer than at 1000 K and 1 bar, and all else is at 0 K.", "Only the nearest neighbours are listed, so longer bonds may be left out.", "The remaining notes are on the crystal's structure and ground state.", "A real form can lie above another if it is made at high pressure or temperature. DFT can also misrank two forms, as r²SCAN puts rutile above anatase, and hcp Co above bcc."], "caution": "Some of these results are doubtful; see the notes after them.", "values": {"host_band_gap_eV": 1.25, "stable_charges": [1, 0], "transition_levels": [{"charges": "+1/0", "above_valence_band_eV": 1.21, "below_conduction_band_eV": 0.04, "kind": "shallow donor"}], "formation_energy_with_fermi_level_at_valence_band_top_eV": {"+1": 0.45, "0": 1.66}, "formation_energy_with_fermi_level_in_mid_gap_eV": 1.07, "growth_for_these_energies": {"favours_the_defect": "most", "chemical_potentials_from_elements_at_0_K_eV": {"F": -2.06, "S": -1.02}, "in_equilibrium_with": ["elemental Pt", "solid SF₆ from the Materials Project"]}}, "structure": {"cell": {"a": 6.45, "c": 6.616}, "sites": [["Pt", "2c", 0, 0.5, 0], ["Pt", "2e", 0, 0, 0.25], ["Pt", "4j", 0.4709, 0.2556, 0], ["S", "8k", 0.1937, 0.3072, 0.2269]], "relaxed_in": "r²SCAN", "starting_structure": "a calculated one from the Materials Project"}, "ground_state": {"method": "r²SCAN", "program": "our DFT code", "energy_above_hull_meV_per_atom": 36, "magnetic_order": "none"}, "notes_on_the_results": {"notes": ["Aligned by the mean electrostatic potential, HSE06's valence-band top lies 0.56 eV below r²SCAN's, and its conduction-band bottom 0.30 eV above r²SCAN's, whose gap is 0.39 eV with the supercell's settings. These values leave out spin–orbit coupling, which narrows the ground state's gap by 0.07 eV. Unless it is said below, a deep level stays put while those edges move, so its depth changes by that edge's shift.", "The level (+1/0) is shallow: no deeper state of its electron was found by a search that began in PBEsol, and a hydrogen-like model with a calculated band mass of 0.69 free-electron masses binds it by roughly 0.039 eV.", "At a charge of +1, it has 4 Pt at 2.28 to 2.43 Å, where S had 4 Pt at 2.32 to 2.36 Å.", "This method can miss carriers that trap themselves on low-spin Co in its oxides, so it may miss one on Pt here, and a shallow level may in truth be deep. At a charge of −1 the extra electrons spread widely from each of the search's usual starting structures that settled in PBEsol, whose conduction band lies too low. So four distorted starting structures were relaxed again at a k-point where that band lies 0.26 eV higher. None gave a settled structure with those electrons localised in the gap. A DX centre isn't ruled out.", "With the Fermi level at the valence-band top, the formation energy is 3.18 eV at a charge of −1. By these runs that charge is never stable, and in a larger cell the defect may not keep it.", "The remaining notes are on the crystal's structure and ground state.", "The crystal lies 36 meV per atom above another structure of this formula, a measured one (COD 1011334) in space group P4_2/mmc.", "In r²SCAN, a gap as narrow as this crystal's is often half the real one, or less."]}, "run_times": {"this_property": ["Our DFT code, r²SCAN single point (16 atoms, 36 k-points): 6 s on 4 vCPUs (AMD EPYC).", "Our DFT code, HSE06 single point with band energies (16 atoms, 54 k-points, bands at 5 k-points): 1.7 min on 16 vCPUs (AMD EPYC).", "Our DFT code, r²SCAN single point with band energies (16 atoms, 5×5×5 k-mesh, bands at 4 k-points): 14 s on 4 vCPUs (AMD EPYC).", "Our DFT code, r²SCAN DFPT permittivity and Born charges with their ground state (16 atoms, 32 k-points): 2.5 min on 16 vCPUs (AMD EPYC).", "Our DFT code, r²SCAN DFPT Γ-point phonons with their ground state (16 atoms, 32 k-points): 10 min on 16 vCPUs (AMD EPYC).", "pydefect, finite-size charge corrections, 8 runs: 1 to 3 s each on 4 vCPUs, summing to 13 s.", "Its runs, timed or not, include those on the perfect crystal, and any on an element, but not those behind its hull of competing phases."]}}